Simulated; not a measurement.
{"formula": "C12H18N2O2", "space_group": "P2_1/c", "property": "electric field gradients and quadrupole couplings", "method": {"name": "r²SCAN+rVV10", "program": "dft", "known_error": "In our tests on 74 crystals, 83 quadrupole couplings of various elements lay typically 10% from the measured ones, and within 25% four times in five, though small ones can be far off."}, "notes": ["The gradients are for atoms at rest. Vzz is the tensor's principal value of largest size. A coupling is the size of eQVzz/h, for the isotope's tabulated quadrupole moment Q (Stone, IAEA, INDC(NDS)-0833, 2021). A site's number counts its element's sites in the structure's order.", "Our tests had no ²H, and no ¹⁴N in a molecule. Where water or a CH₃, NH₃ or NH₄ group turns, a measured coupling is an average, and can be far smaller.", "The remaining notes are on the crystal's structure and ground state.", "In a crystal of molecules, the gap in r²SCAN+rVV10 was typically 35 to 45% narrower than by G₀W₀ in our tests."], "caution": "Some of these results are doubtful; see the notes after them.", "structure": {"cell": {"a": 5.985, "b": 7.767, "c": 10.988, "beta": 98.46}, "sites": [["C", "4e", 0.0317, 0.1665, 0.4433], ["C", "4e", 0.0972, 0.6505, 0.9489], ["C", "4e", 0.2294, 0.0248, 0.2903], ["C", "4e", 0.2322, 0.2103, 0.9773], ["C", "4e", 0.364, 0.1861, 0.8702], ["C", "4e", 0.4346, 0.1406, 0.3229], ["H", "4e", 0.0851, 0.7257, 0.1315], ["H", "4e", 0.1108, 0.0805, 0.2152], ["H", "4e", 0.1678, 0.0869, 0.0043], ["H", "4e", 0.2584, 0.1168, 0.7958], ["H", "4e", 0.2774, 0.6035, 0.7643], ["H", "4e", 0.3441, 0.2361, 0.5563], ["H", "4e", 0.4474, 0.5765, 0.1055], ["H", "4e", 0.5111, 0.1053, 0.9005], ["H", "4e", 0.4793, 0.6552, 0.2576], ["O", "4e", 0.1807, 0.7181, 0.4111], ["N", "4e", 0.1096, 0.005, 0.3964]], "relaxed_in": "r²SCAN+rVV10", "starting_structure": "a measured one from the Crystallography Open Database"}, "values": {"sites": {"C1": {"Vzz_1e21_V_per_m2": 2.81, "asymmetry": 0.17}, "C2": {"Vzz_1e21_V_per_m2": 3.17, "asymmetry": 0.5}, "C3": {"Vzz_1e21_V_per_m2": 3.35, "asymmetry": 0.31}, "C4": {"Vzz_1e21_V_per_m2": 1.14, "asymmetry": 0.75}, "C5": {"Vzz_1e21_V_per_m2": -0.59, "asymmetry": 0.52}, "C6": {"Vzz_1e21_V_per_m2": -0.57, "asymmetry": 0.85}, "H1": {"Vzz_1e21_V_per_m2": 2.6, "asymmetry": 0.05, "isotope": "2H", "quadrupole_coupling_size_MHz": 0.18, "highest_NQR_line_MHz": 0.137}, "H2": {"Vzz_1e21_V_per_m2": 2.55, "asymmetry": 0.06, "isotope": "2H", "quadrupole_coupling_size_MHz": 0.176, "highest_NQR_line_MHz": 0.135}, "H3": {"Vzz_1e21_V_per_m2": 2.73, "asymmetry": 0.02, "isotope": "2H", "quadrupole_coupling_size_MHz": 0.189, "highest_NQR_line_MHz": 0.143}, "H4": {"Vzz_1e21_V_per_m2": 2.7, "asymmetry": 0.02, "isotope": "2H", "quadrupole_coupling_size_MHz": 0.187, "highest_NQR_line_MHz": 0.141}, "H5": {"Vzz_1e21_V_per_m2": 2.77, "asymmetry": 0.04, "isotope": "2H", "quadrupole_coupling_size_MHz": 0.192, "highest_NQR_line_MHz": 0.145}, "H6": {"Vzz_1e21_V_per_m2": 2.69, "asymmetry": 0.02, "isotope": "2H", "quadrupole_coupling_size_MHz": 0.186, "highest_NQR_line_MHz": 0.141}, "H7": {"Vzz_1e21_V_per_m2": 2.74, "asymmetry": 0.02, "isotope": "2H", "quadrupole_coupling_size_MHz": 0.189, "highest_NQR_line_MHz": 0.143}, "H8": {"Vzz_1e21_V_per_m2": 2.76, "asymmetry": 0.03, "isotope": "2H", "quadrupole_coupling_size_MHz": 0.191, "highest_NQR_line_MHz": 0.144}, "H9": {"Vzz_1e21_V_per_m2": 2.67, "asymmetry": 0.02, "isotope": "2H", "quadrupole_coupling_size_MHz": 0.185, "highest_NQR_line_MHz": 0.139}, "O": {"Vzz_1e21_V_per_m2": -14.1, "asymmetry": 0.39, "isotope": "17O", "quadrupole_coupling_size_MHz": 8.7, "highest_NQR_line_MHz": 2.54}, "N": {"Vzz_1e21_V_per_m2": -8.12, "asymmetry": 0.07, "Vzz_axis": "at 88° to its shortest bond (to C)", "isotope": "14N", "quadrupole_coupling_size_MHz": 4.02, "highest_NQR_line_MHz": 3.08}}}, "ground_state": {"method": "r²SCAN+rVV10", "program": "dft", "energy_above_hull_meV_per_atom": 110, "magnetic_order": "none"}, "notes_on_the_results": {"notes": ["Among the atoms of N, Vzz lies along 2 different directions.", "By Löwdin's projections, N's p orbital along the axis of Vzz holds 1.57 electrons, and the two across it 1.18 each on average. These counts move charge from anions to cations, so they compare only between sites with like neighbours, and to about 0.03 electron. In our tests such counts followed large changes of a gradient, but not always those of about 10%.", "Where the asymmetry is near 1, Vzz's sign and axis say little."]}, "run_times": {"this_property": ["r²SCAN+rVV10 single point with electric field gradients (68 atoms, 90 k-points): 11 s on 16 vCPUs (AMD EPYC).", "r²SCAN+rVV10 single point (68 atoms, 90 k-points): 24 s on 16 vCPUs (AMD EPYC).", "Together these used 9.3 vCPU-minutes."]}}